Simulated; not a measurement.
{"formula": "FeTe2", "space_group": "Pnnm", "property": "vacancy", "of": {"defect": "Fe vacancy", "charge": 0}, "method": {"name": "r²SCAN supercell, relaxed in a fixed cell", "program": "dft", "known_error": "In 25 pure metals the vacancy's energy was 0.3 eV from the measured one on average and up to 1.1 eV off, and five vacancies other than O's in compounds with a gap were 0.2 to 1.1 eV too low; no alloy or metallic compound was checked, and of magnetic compounds only two oxides, whose O vacancies were 0.3 and 0.9 eV too high."}, "notes": ["It is in a supercell of 72 atoms that repeats every 12.2 Å.", "In the compound the chemical potential of Fe is at most its element's, and wherever it is lower, the vacancy costs less by as much.", "This functional tends to spread holes that may really be localised, with a distortion and a deep level, and no starting structure was made to localise a single one.", "Only the neutral defect was calculated, though in a crystal with a gap a charged one may cost less.", "The values leave out spin–orbit coupling."], "caution": "Some of these results are doubtful; see the notes after them.", "values": {"formation_energy_with_its_atom_put_in_its_element_eV": 1.0, "the_same_with_no_atom_moved_eV": 1.08, "element_as": "ferromagnetic bcc Fe (space group Im-3m)", "change_of_net_moment_muB": null}, "structure": {"cell": {"a": 5.246, "b": 6.246, "c": 3.88}, "sites": [["Fe", "2a", 0, 0, 0], ["Te", "4g", 0.2241, 0.363, 0]], "relaxed_in": "r²SCAN", "starting_structure": "a calculated one from the Materials Project"}, "ground_state": {"method": "r²SCAN", "program": "dft", "energy_above_hull_meV_per_atom": 25, "magnetic_order": "none"}, "notes_on_the_results": {"notes": ["Relaxing moves the nearest atoms: 6 Te by 0.04 Å outwards on average.", "It has no moment. A state with 1.6 μB lies 0.07 eV lower in this cell. It was set aside, since it lies higher once each has its estimated correction for band filling. That estimate is rough for such a vacancy, so its moment is unsure. The crystal's gap in r²SCAN is 0.43 eV, and the vacancy leaves 2.0 holes in the valence band or near it. Electrons or holes crowd the band of so small a cell, and an estimate of that, 0.20 eV, has been taken off the energy. Even so, the vacancy's energy can lie 0.5 eV from a lone one's.", "A learned potential (PET-OMat) gave DFT its first guess, and found no other low minimum by pushing the atoms around this vacancy. Six further starting structures for DFT had a new bond between two of the vacancy's anions, or one anion moved into the empty site. Those gave no clearly lower form.", "The remaining notes are on the crystal's structure and ground state.", "In r²SCAN, a gap as narrow as this crystal's is often half the real one, or less."]}, "run_times": {"this_property": ["The learned potential PET-OMat, relaxations of a supercell with a vacancy (71 atoms, 1 defect position): 28 s on 16 vCPUs (AMD EPYC).", "r²SCAN relaxation in a fixed cell, 15 runs (9 k-points): from 36 s (71 atoms, 4 steps) to 25 min (71 atoms, spin-polarised, 13 steps) on 16 vCPUs (Intel Xeon), summing to 1.8 h.", "r²SCAN single point, 16 runs (71 atoms): from 46 s (9 k-points) to 5.6 min (9 k-points, spin-polarised) on 16 vCPUs (Intel Xeon), summing to 48 min.", "r²SCAN single point, 2 runs (6 atoms): 9 s (108 k-points) and 15 s (324 k-points) on 4 vCPUs (Intel Xeon).", "Together these used 42 vCPU-hours.", "Its runs, timed or not, include those on the perfect crystal, but not any shared ones behind its element's energy."]}}